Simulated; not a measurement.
{"step": "Si–H → bare Si + H in a nearby bond, in a cell of charge +1", "site": "a dangling bond on Si, backed by three C", "place": "0.8 Å into the 4H-SiC from interface 2, 4H-SiC(11-20) under SiO₂", "stack": "SiO₂ on 4H-SiC(11-20)", "series": ["H that leaves one passivated site, to end in a nearby bond (at H164, a dangling bond on Si, backed by three C) in a stack of SiO₂ on 4H-SiC(11-20), by the charge"], "model": "The clean cell has 247 atoms and is 10.7 × 10.1 Å in the plane. It repeats 15 Å of 4H-SiC and 11 Å of amorphous SiO₂, with no vacuum. In the plane the 4H-SiC has r²SCAN's lattice constant (a = 3.078 Å). The film is one small, fully bonded network of about 2.2 g/cm³, which stands in for the glass. Interface 1 has seven Si–O, four C–Si and three C–O bonds to the film. Interface 2 has seven Si–O, five C–Si and two C–O bonds to the film. The cell is one of 48 networks that were annealed by switching bonds under a model of springs, with four H atoms on chosen sorts of site. The learned potential PET-MAD relaxed the lowest, and r²SCAN chose among eight for a low energy, a clean gap, a small field in the channel and a usual density. The cell was aged until 47 anneals and pushes with PET-MAD proposed nothing that r²SCAN put 0.01 eV lower. r²SCAN then relaxed its atoms and its period. A real interface has many local structures, and this is only one.", "method": "Plane-wave PAW DFT in our DFT code, with waves that fade out about a cutoff of 510 eV and end at 561, the one k-point (¼, ¼, ¼) and 0.01 eV of Gaussian smearing. A model of springs sketched routes for this step, with its possible partners and the sides from which they meet. A learned potential followed those, and proposed 4 routes. The meta-GGA r²SCAN took a single point at each one's top, and relaxed the ends of each, with all atoms free in a fixed lattice. It ran a climbing-image nudged elastic band of five inner images on 2 of them, and the one with about the lowest top is given, with a preference for the named bonds and for low ends. The screened hybrid HSE06 then relaxed that route's ends and band again. The values in the double range-separated hybrid HISS are single points on HSE06's structures. A charge's periodic images are removed by this study's own solution of Komsa and Pasquarello's model for layered dielectrics. A band edge is the bulk's in the same functional, lined up by the potential in its layer. Every functional's start, top and end were solved with a search for lower electronic states. This is one step at one site of one model, and another mechanism can be lower. The energies have no vibrations, tunnelling or temperature.", "known_errors": "Against 10 measured activation energies of H₂'s reaction with dangling bonds and of the H's loss, with zero-point terms, HSE06 was 0.35 eV off on average (16% of their size). That missed our marks, but beat predicting no change between like cases. The others' mean misses were: HISS 0.36 eV (17%), r²SCAN 0.39 eV (18%). At the Si and Ge of a channel, its barriers counted from H₂ in the gas were on average 0.33 eV too low (21%), and its energies to free an H atom 0.48 eV too high (18%). Some of the measured barriers count from H₂ dissolved in the oxide, which could move that first error by 0.1 eV (6%) either way. Those are all in Si, SiGe, SiC or SiO₂, and no other material's, passivant's or step's energy was checked. In 162 cases drawn at random, a wider search from another seed found a top over 0.1 eV lower in r²SCAN for 11, by up to 1.05 eV (65% of its barrier). In 124 cases, VASP's r²SCAN barrier on the same structures differed by 0.01 eV on average (0.9%).", "notes": ["In HSE06 and r²SCAN the start has a hole in the stack's own bands, or on atoms further from the site. Its energy then may depend on this thin cell, so no barrier or reaction energy uses it.", "In HISS the start has spin or a change of bonds elsewhere in the stack. Its energy then depends on this thin cell, so no barrier or reaction energy uses it."], "conventions": "The reaction energy is the end's less the start's. Each is this route's own local minimum, with the reactants or the products side by side, and their lowest form can lie well under it. Atoms keep their numbers in the clean stack, but for added ones and the site's own H, which follow those, and z runs across the layers. Each near atom is given in one periodic image, so a bond may cross the cell's edge. An IAO charge is an atom's charge in our DFT code's intrinsic atomic orbitals. This thin cell's gap is wider than the bulk's, so it can hold a carrier on atoms that it would leave in a thick layer.", "bonds_in_HSE06": {"broken": ["Si9–H248"], "formed": ["C28–H248", "Si41–H248"]}, "reverse_barrier_eV": {"HSE06": 0.35, "HISS": 0.36, "r²SCAN": 0.33}, "eV over the neutral passivated site alone and a hole at the valence edge of 4H-SiC": {"top": {"HSE06": 2.24, "HISS": 2.1, "r²SCAN": 2.63}, "end": {"HSE06": 1.89, "HISS": 1.74, "r²SCAN": 2.29}}, "paths": {"HSE06": {"distance_along_it_angstrom": [0.0, 0.67, 1.46, 2.22, 3.0, 3.85, 4.68], "uncorrected_energy_eV": [0.0, 0.47, 1.83, 2.11, 2.23, 2.09, 1.89], "lengths_angstrom": {"Si9–H248": [1.46, 1.46, 1.56, 2.06, 2.54, 2.93, 2.96], "Si21–C28": [1.87, 1.88, 1.92, 2.0, 2.04, 2.01, 1.91], "Si21–H248": [3.2, 2.7, 2.19, 1.81, 1.74, 1.81, 2.19], "C28–H248": [2.66, 2.27, 1.46, 1.12, 1.11, 1.1, 1.11], "Si41–H248": [4.26, 3.93, 3.31, 3.1, 2.83, 2.36, 1.76]}}, "r²SCAN": {"distance_along_it_angstrom": [0.0, 0.7, 1.5, 2.2, 2.98, 3.83, 4.67], "uncorrected_energy_eV": [0.0, 0.5, 2.05, 2.31, 2.44, 2.32, 2.12], "lengths_angstrom": {"Si9–H248": [1.46, 1.45, 1.56, 2.04, 2.54, 2.93, 2.96], "Si21–C28": [1.88, 1.88, 1.92, 2.01, 2.04, 2.01, 1.91], "Si21–H248": [3.2, 2.68, 2.19, 1.82, 1.74, 1.81, 2.19], "C28–H248": [2.67, 2.25, 1.41, 1.12, 1.11, 1.1, 1.12], "Si41–H248": [4.27, 3.91, 3.28, 3.1, 2.83, 2.37, 1.75]}}}, "hydrogen's_vibrations_in_r²SCAN": {"moving_atoms_with_all_others_held": ["H248"], "harmonic_modes_per_cm": {"start": [821, 879, 2327], "top": [221, 1488, 2628], "end": [590, 1148, 2585]}, "note": "The top's unstable mode needs atoms that are held here, so it isn't among these, and the top's zero-point term keeps a mode too many.", "zero_point_energy_to_add_eV": {"barrier": {"H": 0.019, "D": 0.014}, "reverse_barrier": {"H": 0.001, "D": 0.001}, "reaction_energy": {"H": 0.018, "D": 0.013}}}, "rates": {"about": "Estimates as (kT/h) exp(−barrier/kT), with any zero-point term above, and with no entropy or tunnelling. They are for atoms that already lie as at that end, so the supply of a reactant isn't in them. A barrier under 0.15 eV has none, nor has a path with no top between its ends, or an end that is held or that lies over a dip. The isotope ratio is from the harmonic partition functions of the modes above. An error of 0.1 eV is a factor of 18 at 125 °C, and of 6 at 400 °C.", "reverse at 125 °C": {"log10_per_second": {"HSE06": 8.5, "HISS": 8.3, "r²SCAN": 8.7}, "spread_in_decades": 0.4, "rate_over_that_with_D_for_every_moving_H": 0.9}, "reverse at 400 °C": {"log10_per_second": {"HSE06": 10.5, "HISS": 10.4, "r²SCAN": 10.7}, "spread_in_decades": 0.3, "rate_over_that_with_D_for_every_moving_H": 0.9}}, "electrons_in_HSE06": {"gap of 4H-SiC, eV": 3.13, "start": {"iao_charges": {"H248": -0.11, "Si9": 0.91, "Si21": 1.07, "C28": -1.07}, "hirshfeld_spins": {"C156": 0.24, "O206": 0.24, "Si137": 0.07, "C154": 0.07}}, "top": {"iao_charges": {"H248": 0.21, "Si9": 0.78, "Si21": 1.09, "C28": -0.95}, "hirshfeld_spins": {"Si9": 0.53}, "localised orbitals over the valence edge of 4H-SiC": [{"eV": 0.39, "spin": "up", "filling": 1.0, "largest_shares": {"Si9": 0.46}}, {"eV": 2.62, "spin": "down", "filling": 0.0, "largest_shares": {"Si9": 0.37, "C28": 0.06}}]}, "end": {"iao_charges": {"H248": 0.23, "Si9": 0.82, "Si21": 1.07, "C28": -1.01}, "hirshfeld_spins": {"Si9": 0.52}, "localised orbitals over the valence edge of 4H-SiC": [{"eV": 0.3, "spin": "up", "filling": 1.0, "largest_shares": {"Si9": 0.44, "C16": 0.08, "C10": 0.07}}, {"eV": 2.51, "spin": "down", "filling": 0.0, "largest_shares": {"Si9": 0.38}}]}}, "ends_in_HSE06": {"start": [{"atom": "H248", "bonds_angstrom": {"Si9": 1.464}}, {"atom": "Si9", "bonds_angstrom": {"H248": 1.464, "C28": 1.856, "C10": 1.87, "C16": 1.891}, "bond_angles_degrees": [106.2, 107.3, 108.9, 109.0, 110.5, 114.9]}, {"atom": "Si21", "bonds_angstrom": {"C28": 1.874, "C22": 1.885, "C40": 1.9, "C8": 1.911}, "bond_angles_degrees": [106.8, 107.8, 109.5, 110.0, 111.1, 111.6]}, {"atom": "C28", "bonds_angstrom": {"Si9": 1.856, "Si21": 1.874, "Si41": 1.874, "Si27": 1.891}, "bond_angles_degrees": [106.4, 107.3, 109.1, 109.3, 111.4, 113.1]}], "end": [{"atom": "H248", "bonds_angstrom": {"C28": 1.115, "Si41": 1.763}, "bond_angles_degrees": [90.5]}, {"atom": "Si9", "bonds_angstrom": {"C10": 1.855, "C16": 1.871, "C28": 1.903}, "bond_angles_degrees": [111.0, 112.2, 116.6]}, {"atom": "Si21", "bonds_angstrom": {"C22": 1.87, "C8": 1.879, "C40": 1.889, "C28": 1.91}, "bond_angles_degrees": [103.0, 107.6, 109.4, 109.7, 112.6, 114.1]}, {"atom": "C28", "bonds_angstrom": {"H248": 1.115, "Si9": 1.903, "Si21": 1.91, "Si27": 1.937}, "bond_angles_degrees": [81.2, 88.5, 105.9, 108.5, 113.0, 156.8]}]}, "near_atoms_in_HSE06_angstrom": {"start": {"H248": [0.97, 0.89, -2.38], "C28": [0.88, 0.64, 0.27], "Si27": [0.86, -1.25, 0.17], "Si21": [-0.89, 1.27, 0.19], "C26": [-0.91, -1.86, 0.21], "C8": [-1.76, 0.68, -1.4], "Si9": [1.75, 1.33, -1.21], "C40": [-1.79, 0.66, 1.75], "Si39": [-1.78, -1.23, 1.75], "Si41": [1.77, 1.28, 1.79], "C46": [1.77, -1.86, 1.73], "C22": [-0.9, 3.15, 0.26], "O214": [1.45, -1.6, -2.73], "C60": [0.88, 0.66, 3.32], "Si59": [0.88, -1.23, 3.29], "Si53": [-0.9, 1.28, 3.29], "Si165": [-1.4, 1.67, -2.99], "C10": [1.75, 3.2, -1.16], "C16": [3.52, 0.71, -1.45], "Si1": [-3.56, 1.24, -1.22], "Si3": [-0.01, 3.79, -1.26], "O222": [-0.72, 3.09, -2.58], "O224": [-0.5, 0.92, -4.09], "Si29": [4.44, 1.33, 0.15], "Si17": [-2.67, 3.76, 0.3], "Si166": [3.61, 1.31, -3.36], "O200": [2.56, 2.56, -3.67], "O208": [3.05, 0.03, -4.17], "Si180": [2.73, 3.79, -2.6]}, "top, those over 0.1 Å from the start": {"H248": [0.0, 0.0, 0.0], "Si27": [0.96, -1.43, 0.18], "Si21": [-1.01, 1.39, 0.2], "O224": [-0.42, 0.91, -4.02]}, "end, those over 0.1 Å from the start": {"H248": [0.59, 0.31, 1.34], "C28": [0.8, 0.57, 0.28], "Si27": [0.86, -1.36, 0.12], "Si41": [1.88, 1.37, 1.89]}}, "other_routes_in_r²SCAN": ["Its top lies 0.35 eV under the given one's, and in it Si9–H248 doesn't change as named."], "run_times": ["r²SCAN relaxation in our DFT code (247 atoms): 31 s on 16 vCPUs (AMD EPYC).", "r²SCAN single point with a search for lower states in our DFT code, 4 runs (247 atoms): 78 to 633 s each on 16 vCPUs (AMD EPYC, Intel Xeon).", "sketches of the reaction's routes from a model of springs: 5 s on 2 vCPUs (AMD EPYC).", "searches for saddles and their ends with a learned potential, and not DFT (247 atoms): 42 s on one shared H100.", "r²SCAN single point in our DFT code, 4 runs (247 atoms): 56 to 114 s each on 16 vCPUs (AMD EPYC, Intel Xeon).", "r²SCAN relaxation of a reaction's end in our DFT code, 8 runs (247 atoms): 143 to 308 s each on 16 vCPUs (AMD EPYC, Intel Xeon).", "r²SCAN elastic band in our DFT code, 2 runs (247 atoms): 1,363 to 1,834 s each on 16 vCPUs (AMD EPYC, Intel Xeon).", "HSE06 relaxation in our DFT code (247 atoms): 183 s on 16 vCPUs (AMD EPYC).", "HSE06 single point with a search for lower states in our DFT code (247 atoms): 29 s on one H200.", "HSE06 relaxation of a reaction's end in our DFT code, 2 runs (247 atoms): 23 to 31 s each on one H100.", "HSE06 elastic band in our DFT code (247 atoms): 201 s on one H100.", "HSE06 single point with a search for lower states in our DFT code, 3 runs (247 atoms): 30 to 40 s each on one H100.", "HISS single point with a search for lower states in our DFT code, 3 runs (247 atoms): 44 to 55 s each on one H100.", "HISS single point with a search for lower states in our DFT code (247 atoms): 47 s on one H200.", "r²SCAN displacements of hydrogen in our DFT code, 3 runs (247 atoms): 241 to 455 s each on 16 vCPUs (AMD EPYC, Intel Xeon)."]}